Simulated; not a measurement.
{"formula": "RbNaS", "space_group": "P4/nmm", "property": "point defect", "of": {"defect": "interstitial S"}, "method": {"name": "r²SCAN+rVV10 supercell at one k-point, searched from several starting structures in PBEsol, corrected for its size, and set against HSE06's band edges", "program": "VASP 6.6.1, with our DFT code for the band edges and the permittivity, and pydefect 0.10.1 for the correction"}, "notes": ["Charges from +2 to −2 were calculated, in a supercell of 48 atoms whose images lie 12.0 Å apart. There, at one mean-value k-point, away from Γ, VASP relaxed 17 defect structures with PBEsol, and then, with r²SCAN+rVV10, the best at each charge that the defect held. A relaxation stops, often at its first step in the second functional, once it is predicted to gain under 4 meV more in the first or 8 meV in the second, and that gain is counted. One that runs out of steps may have up to 50 meV left. The size correction (after Kumagai and Oba) uses a static permittivity of 6.9 to 7.6 by axis.", "The remaining notes are on the crystal's structure and ground state.", "The gap in r²SCAN+rVV10 is typically 20 to 30% too narrow, by our tests."], "caution": "Some of these results are doubtful; see the notes after them.", "structure": {"origin_choice": 2, "cell": {"a": 4.664, "c": 7.508}, "sites": [["Rb", "2c", 0.25, 0.25, 0.3509], ["Na", "2a", 0.75, 0.25, 0], ["S", "2c", 0.25, 0.25, 0.7943]], "relaxed_in": "r²SCAN+rVV10", "starting_structure": "a measured one from the Crystallography Open Database"}, "values": {"host_band_gap_eV": 3.46, "stable_charges": [2, 1, 0, -2], "transition_levels": [{"charges": "+2/+1", "above_valence_band_eV": 0.02, "below_conduction_band_eV": 3.45}, {"charges": "+1/0", "above_valence_band_eV": 0.25, "below_conduction_band_eV": 3.21}, {"charges": "0/-2", "above_valence_band_eV": 3.33, "below_conduction_band_eV": 0.13}], "formation_energy_with_fermi_level_at_valence_band_top_eV": {"+2": 0.6, "+1": 0.62, "0": 0.88, "-1": 4.38, "-2": 7.54}, "formation_energy_with_fermi_level_in_mid_gap_eV": 0.88, "growth_for_these_energies": {"favours_the_defect": "most", "chemical_potentials_from_elements_at_0_K_eV": {"S": -0.46}, "in_equilibrium_with": ["solid Na₂S from the Materials Project", "solid Rb₂S₃ from the Materials Project"]}, "opposite_growth": {"chemical_potentials_from_elements_at_0_K_eV": {"S": -3.89}, "in_equilibrium_with": ["elemental Na", "elemental Rb"], "adds_to_formation_energy_eV": 3.43}, "unpaired_electrons": {"+2": 0, "+1": 1, "0": 0, "-2": 0}, "capture_of_a_carrier": {"charge_before": -2, "captures": "hole", "zero_phonon_line_eV": 3.16, "relaxation_energy_eV": 1.49, "mean_phonon_energy_meV": 10, "huang_rhys_factor": 142.2, "classical_barrier_to_nonradiative_capture_eV": 0.47, "emission_peak_if_radiative_eV": 1.67, "emission_width_at_300_K_eV": 0.66}}, "ground_state": {"method": "r²SCAN+rVV10", "program": "our DFT code", "energy_above_hull_meV_per_atom": 0, "magnetic_order": "none"}, "notes_on_the_results": {"notes": ["Aligned by the mean electrostatic potential, HSE06's valence-band top lies 0.41 eV below r²SCAN+rVV10's, and its conduction-band bottom 0.08 eV above r²SCAN+rVV10's, whose gap is 2.98 eV with the supercell's settings. Unless it is said below, a deep level stays put while those edges move, so its depth changes by that edge's shift.", "The level (0/−2) takes more than one electron at once (negative U), and there the charge −1 lies 0.17 eV higher.", "At a charge of −2, it has 2 Na at 2.79 Å and 4 Rb at 2.94 Å, and 2 Na atoms have moved 1.0 Å towards it. At a charge of 0, it has 1 S at 2.06 Å, and one S atom has moved 0.8 Å away from it. At a charge of +1, with one unpaired electron and 84% of the atoms' spin on four S, it has 1 S at 2.00 Å, and one S atom has moved 0.9 Å away from it. At a charge of +2, it has 2 S at 2.10 Å, and 2 Rb atoms have moved 0.7 to 0.9 Å away from it.", "From its element at 0 K, whatever else that would form, it costs 0.46 eV less.", "At a charge of −2 the defect can capture a hole from the valence-band top, which frees 3.16 eV. The atoms then move, by 15.6 amu^½ Å in mass-weighted distance, and give 1.49 eV to phonons, so the emission peaks at 1.67 eV. Of that relaxation, 0.28 eV is the correction for the cell's size, mostly for the ions' polarisation beyond it. The motion and its forces are only those within the cell. By the forces that set off that motion, the phonons' mean energy is 10 meV, and so the Huang–Rhys factor is 142. That makes the band 0.29 eV wide at half its height in the cold, and 0.66 eV at 300 K. The two states' parabolas cross 0.47 eV up, which is the classical barrier to capture without light. Any error in HSE06's gap passes into these energies. This capture is at the level (−1/−2), 3.16 eV above the valence-band top and 0.31 eV below the conduction-band bottom. That isn't among the levels above, since the state at a charge of −1 misses being stable by 0.17 eV where it comes nearest. In that state, with one unpaired electron and 86% of the atoms' spin on two S, it has 1 Na at 2.59 Å, 1 S at 2.70 Å and 4 Rb at 3.00 to 3.26 Å, and one S atom has moved 0.7 Å away from it. Stiff modes rule the phonons' mean energy, so the Huang–Rhys factor is a lower bound. The hole is taken from its band's edge, though by this method it first traps itself in this crystal, by 0.19 eV, which would lower the zero-phonon line by as much. In our tests in GaN, this method's emission peaks were 0.15 to 0.9 eV too low.", "That near the valence-band top, and at so high a charge, (+2/+1) may not lie in the gap at all, given the error of the correction for the cell's size. That near the conduction-band bottom, and at so high a charge, (0/−2) may not lie in the gap at all, given the error of the correction for the cell's size.", "The level (+2/+1) lies inside r²SCAN's own valence band, and would leave the gap if it moved with that edge to HSE06's. The level (+1/0) lies inside r²SCAN's own valence band, and would leave the gap if it moved with that edge to HSE06's. By this method, the last hole at a charge of +2 and +1 is bound hardly more deeply, if at all, than one that traps itself in the perfect crystal, which gains 0.19 eV with its self-interaction avoided. So it may belong or pass to the host, and those charges may not be stable. The charge +1 is stable by only 0.12 eV, which is within this method's error, so it may not be stable at all. Each charge's spin was chosen at a k-point that splits degenerate levels, and in PBEsol unless another came close there, so a higher one may be the true one. Only its likeliest places were calculated, so a lower one may have been missed. Only the nearest neighbours are listed, so longer bonds may be left out. HSE06 often makes so wide a gap too narrow, by a few tenths of an eV or, in the widest, by over 2 eV, so levels may lie further from one edge or both than is given, and one just inside the true gap may be missed. The edges' error also passes into the formation energies of charged states, and of those with a shallow or localised carrier.", "The remaining notes are on the crystal's structure and ground state.", "Learned potentials relaxed some other structures of this formula and put them higher, and DFT didn't calculate them, so one may still be lower."], "on_the_method": {"known_error": "This sort of defect wasn't checked systematically, but donors' levels deeper than 0.1 eV were 0.4 eV from measured ones on average, and anion vacancies' 0.6 eV; formation energies were 0.5 eV off for Schottky and Frenkel pairs, nearly all in halides, and a like calculation of neutral oxygen vacancies was 0.8 eV off."}}, "run_times": {"this_property": ["Our DFT code, r²SCAN single point, 2 runs (6 atoms): 6 s (75 k-points) and 9 s (256 k-points) on 4 vCPUs (AMD EPYC).", "Our DFT code, r²SCAN single point with band energies, 3 runs (6 atoms, 75 k-points): from 4 s (bands at 5 k-points) to 10 s (bands at 63 k-points) on 4 vCPUs (AMD EPYC), summing to 22 s.", "Our DFT code, HSE06 single point (6 atoms, 32 k-points): 8 s on 16 vCPUs (Intel Xeon).", "Our DFT code, r²SCAN single point with band energies (6 atoms, 128 k-points, bands at 4 k-points): 5 s on 4 vCPUs (Intel Xeon).", "Our DFT code, r²SCAN DFPT Γ-point phonons, permittivity and Born charges with their ground state (6 atoms, 75 k-points, further k-points of its own for the field's response): 22 s on 4 vCPUs (Intel Xeon).", "pydefect, finite-size charge corrections, 18 runs: 1 to 4 s each on 4 vCPUs (AMD EPYC), summing to 40 s.", "Its runs, timed or not, include those on the perfect crystal, and any on an element, but not those behind its hull of competing phases."]}}